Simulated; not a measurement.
{"formula": "KCuZrS3", "space_group": "Cmcm", "property": "point defect", "of": {"defect": "Cu on Zr's site"}, "method": {"name": "r²SCAN supercell at one k-point, searched from several starting structures in PBEsol, corrected for its size, and set against HSE06's band edges", "program": "VASP 6.6.1, with our DFT code for the band edges and the permittivity, and pydefect 0.10.1 for the correction"}, "notes": ["Charges from +1 to −3 were calculated, in a supercell of 60 atoms whose images lie 9.8 Å apart. There, at one mean-value k-point, away from Γ, VASP relaxed 17 defect structures with PBEsol, and then, with r²SCAN, the best at each charge that the defect held. A relaxation stops, often at its first step in the second functional, once it is predicted to gain under 4 meV more in the first or 8 meV in the second, and that gain is counted. One that runs out of steps may have up to 50 meV left. The size correction (after Kumagai and Oba) uses a static permittivity of 7 to 56 by axis.", "Where Cu has a partly filled d or f shell, its levels are less sure, since r²SCAN misplaces such a shell.", "Each charge's spin was chosen at a k-point that splits degenerate levels, and in PBEsol unless another came close there, so a higher one may be the true one. Only the nearest neighbours are listed, so longer bonds may be left out.", "The remaining notes are on the crystal's structure and ground state.", "r²SCAN puts Cu's and Ag's filled d levels too high, so such a compound's gap is typically 0.6 to 1.1 eV too narrow, and can close."], "caution": "Some of these results are doubtful; see the notes after them.", "structure": {"cell": {"a": 3.753, "b": 14.108, "c": 9.807}, "sites": [["K", "4c", 0, 0.2557, 0.25], ["Cu", "4c", 0, 0.5342, 0.25], ["Zr", "4a", 0, 0, 0], ["S", "4c", 0, 0.9368, 0.25], ["S", "8f", 0, 0.379, 0.5544]], "relaxed_in": "r²SCAN", "starting_structure": "a calculated one from the Materials Project"}, "values": {"host_band_gap_eV": 1.49, "stable_charges": null, "transition_levels": [{"charges": "0/-1", "above_valence_band_eV": null, "below_conduction_band_eV": null}, {"charges": "-1/-2", "above_valence_band_eV": null, "below_conduction_band_eV": null}, {"charges": "-2/-3", "above_valence_band_eV": null, "below_conduction_band_eV": null}], "formation_energy_with_fermi_level_at_valence_band_top_eV": {"0": null, "-1": null, "-2": null, "-3": 3.17}, "formation_energy_with_fermi_level_in_mid_gap_eV": null, "growth_for_these_energies": {"favours_the_defect": "most", "chemical_potentials_from_elements_at_0_K_eV": {"Cu": -0.53, "Zr": -5.93}, "in_equilibrium_with": ["solid KS₃ from the Materials Project", "solid KCu₃S₃ from Alexandria"]}, "opposite_growth": {"chemical_potentials_from_elements_at_0_K_eV": {"Cu": 0.0, "Zr": -2.3}, "in_equilibrium_with": ["elemental Cu", "solid KZr₂S₄ (structure by analogy)", "solid K₂ZrS₃ (structure by analogy)"], "adds_to_formation_energy_eV": 3.1}, "unpaired_electrons": {"-1": 0, "-2": 1, "-3": 0}}, "ground_state": {"method": "r²SCAN", "program": "our DFT code", "energy_above_hull_meV_per_atom": 0, "magnetic_order": "none"}, "notes_on_the_results": {"notes": ["Aligned by the mean electrostatic potential, HSE06's valence-band top lies 0.52 eV below r²SCAN's, and its conduction-band bottom 0.11 eV above r²SCAN's, whose gap is 0.86 eV with the supercell's settings. Unless it is said below, a deep level stays put while those edges move, so its depth changes by that edge's shift.", "The level (0/−1) isn't settled: at a charge of 0, its hole might trap itself in so polar a crystal, and no distortion that would trap it was calculated. It isn't known whether the defect can turn positive.", "At a charge of −3, it has 3 S at 2.23 to 2.26 Å, where Zr had 6 S at 2.60 Å and 4 Cu at 3.13 Å (of which 4 Cu are now 3.41 to 3.44 Å away and 3 S are now 3.49 to 3.75 Å away), and lies 1.3 Å off the site. At a charge of −2, with one unpaired electron and 41% of the atoms' spin on one Cu, it has 6 S at 2.50 to 2.67 Å and 4 Cu at 3.17 to 3.21 Å, where Zr had 6 S at 2.60 Å and 4 Cu at 3.13 Å. At a charge of −1, it has 6 S at 2.43 to 2.68 Å and 4 Cu at 3.17 Å, where Zr had 6 S at 2.60 Å and 4 Cu at 3.13 Å.", "The following capture's numbers are only for information, and aren't settled, since the energy of one of its two charges isn't. At a charge of −3 the defect can capture a hole from the valence-band top, which frees 0.80 eV. Its luminescence isn't settled, since with the atoms held the charge of −2 came out below its relaxed state, so these numbers are only for information. The relaxation is −0.09 eV within the cell, and 0.11 eV with the correction for its size, which would put the emission's peak at 0.69 eV.", "This method gives each carrier all of its band edge's move from r²SCAN to HSE06, or none of it, though a carrier may really take a part. Carriers that several atoms near the defect share are given none, which may leave the calculated state too low at a charge of −1 and −2. So the energy at a charge of −1 turns on that, and isn't settled. That leaves the list of stable charges and the levels (0/−1) and (−1/−2) unsettled.", "These further numbers aren't settled. With a calculated band mass of 0.61 free-electron masses, a hydrogen-like model would bind the hole at a charge of 0 by roughly 0.012 eV.", "At a charge of −2 the search missed a lower structure, that of the next charge, so its energy and levels aren't settled. That charge may be the lowest in mid-gap, so the energy there isn't settled.", "These numbers aren't settled, and are only for information. The charges that came out stable are 0, −1, −2 and −3. With the Fermi level at the valence-band top, the formation energy came out at 1.83 eV or less at a charge of 0, 1.84 eV at −1 and 2.37 eV at −2. A bound isn't a run's energy, but that of the next charge with a weakly bound carrier added. Counted from the valence-band top, the runs put the level (−1/−2) at 0.53 eV and the level (−2/−3) at 0.80 eV. In mid-gap the formation energy came out at 0.89 eV.", "With the Fermi level less than 0.43 eV below the conduction-band bottom its energy is below zero, so it would form until it had pushed the Fermi level back."], "on_the_method": {"known_error": "This sort of defect wasn't checked systematically, but donors' levels deeper than 0.1 eV were 0.4 eV from measured ones on average, and anion vacancies' 0.6 eV; formation energies were 0.5 eV off for Schottky and Frenkel pairs, nearly all in halides, and a like calculation of neutral oxygen vacancies was 0.8 eV off."}}, "run_times": {"this_property": ["Our DFT code, r²SCAN single point (12 atoms, 48 k-points): 14 s on 4 vCPUs (Intel Xeon Platinum 8375C).", "Our DFT code, HSE06 single point with band energies (12 atoms, 81 k-points, bands at 2 k-points): 2.0 min on 16 vCPUs (Intel Xeon).", "Our DFT code, r²SCAN single point with band energies (12 atoms, 80 k-points, bands at 4 k-points): 18 s on 4 vCPUs (Intel Xeon).", "Our DFT code, r²SCAN DFPT Γ-point phonons, permittivity and Born charges with their ground state (12 atoms, 120 k-points, 675-point k-mesh for the density and further k-points of its own for the field's response): 2.8 min on 16 vCPUs (AMD EPYC).", "pydefect, finite-size charge corrections, 24 runs: 2 to 5 s each on 4 vCPUs (Intel Xeon), summing to 72 s.", "Its runs, timed or not, include those on the perfect crystal, and any on an element, but not those behind its hull of competing phases."]}}